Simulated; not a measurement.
{"series": "Conductors on both sides of 7 atomic planes of Ti(0001)", "what_changes": "the conductor, and with it the match of the lattices", "about": "These values are gathered from the members' own records, and the series may have further members that aren't given here. A pair of members is compared in the methods that have both. The methods disagree on it if two put it in opposite orders, each by more than any stated margin, and it's otherwise too close to tell if one is within that margin. Signs are counted likewise. A percentage is null where the mean size is within the margin. Agreement between methods doesn't show that they're right.", "quantities": [{"quantity": "the specific resistance at 300 K, in fΩ m²", "methods_and_checks": ["Landauer transmission at zero bias between perfect leads, by plane-wave DFT, with every method on one structure. The value is 1/G − (1/G₁ + 1/G₂)/2, where G₁ and G₂ are the ballistic conductances of the two leads alone. This method missed its lab check. On sharp joins of 27 pairs of elemental metals, the main method differed from the resistances measured in cold, mostly sputtered multilayers by a factor of 1.8 on average, with 16 too high, and several off by over threefold. A magnet counted by a quarter of the sum of its two spins' resistances. Without the 4 pairs that mix most in those samples the mean factor was 1.6. Where two pairs' measurements differ by over 75%, it ordered them rightly 83% of the time. Through a layer of h-BN it was many orders of magnitude under the one measurement, whose transferred sheet may not have been in clean contact. We found no usable measurement for a conducting liner, a residue or a compound's join."], "members": [{"member": "Cu(111)", "note": "4:3:4 cells of Cu:Ti:Cu, with their closest rows 30° apart and strains of up to 0.4%. Other forms, in r²SCAN: 6.61 (0.01 J/m² higher).", "r²SCAN": 6.77, "PBEsol": 6.23, "LAK": 7.18}, {"member": "Ir(111)", "note": "16:13:16 cells of Ir:Ti:Ir, with their closest rows 14° apart and strains of up to 1.8%.", "r²SCAN": 3.97, "PBEsol": 3.62, "LAK": 4.31, "PBEsol+SOC": 3.63}, {"member": "Mo(110)", "note": "15:14:15 cells of Mo:Ti:Mo, with their closest rows 0° apart and strains of up to 0.9%.", "r²SCAN": 3.77, "PBEsol": 3.51, "LAK": 4.15}, {"member": "Rh(111)", "note": "16:13:16 cells of Rh:Ti:Rh, with their closest rows 14° apart and strains of up to 1.0%. Other forms, in r²SCAN: 3.69 (0.03 J/m² higher).", "r²SCAN": 3.63, "PBEsol": 3.24, "LAK": 4.06}, {"member": "Ru(0001)", "note": "16:13:16 cells of Ru:Ti:Ru, with their closest rows 14° apart and strains of up to 1.5%. Other forms, in r²SCAN: 2.66 (0.00 J/m² higher).", "r²SCAN": 2.71, "PBEsol": 2.49, "LAK": 2.95}, {"member": "W(110)", "note": "15:14:15 cells of W:Ti:W, with their closest rows 0° apart and strains of up to 1.3%.", "r²SCAN": 4.7, "PBEsol": 4.36, "LAK": 5.5, "PBEsol+SOC": 5.02}], "agreement": {"margin": 0.02, "all methods": {"on_each_member's_sign": {"agree": 6, "disagree": 0}, "on_each_pair's_order": {"agree": 15, "disagree": 0}}, "PBEsol against r²SCAN": {"on_each_member's_sign": {"agree": 6, "disagree": 0}, "on_each_pair's_order": {"agree": 15, "disagree": 0}, "mean_difference": -0.35, "mean_absolute_difference_as_percent_of_the_mean_size": 8.2, "mean_absolute_difference_in_changes_between_members_as_percent_of_their_mean_size": 8.4}, "LAK against r²SCAN": {"on_each_member's_sign": {"agree": 6, "disagree": 0}, "on_each_pair's_order": {"agree": 15, "disagree": 0}, "mean_difference": 0.433, "mean_absolute_difference_as_percent_of_the_mean_size": 10.2, "mean_absolute_difference_in_changes_between_members_as_percent_of_their_mean_size": 13.1}, "PBEsol+SOC against r²SCAN": {"on_each_member's_sign": {"agree": 2, "disagree": 0}, "on_each_pair's_order": {"agree": 1, "disagree": 0}, "mean_difference": -0.01, "mean_absolute_difference_as_percent_of_the_mean_size": 7.6, "mean_absolute_difference_in_changes_between_members_as_percent_of_their_mean_size": 90.4}}}, {"quantity": "the work of adhesion (the least, where several interfaces were parted), in J/m²", "methods_and_checks": ["Plane-wave DFT, at 0 K, with the other methods as single points. Works of adhesion missed our lab check, on 12 similar pairs, nearly all with Cu. Clean cells at 0 K differed from the measurements, most of which were made hot, by 99% of their size on average (10 too high)."], "members": [{"member": "Cu(111)", "note": "4:3:4 cells of Cu:Ti:Cu, with their closest rows 30° apart and strains of up to 0.4%.", "r²SCAN": 3.38, "PBEsol": 3.66, "RPBE": 2.74}, {"member": "Ir(111)", "note": "16:13:16 cells of Ir:Ti:Ir, with their closest rows 14° apart and strains of up to 1.8%.", "r²SCAN": 5.65, "PBEsol": 5.83, "RPBE": 4.87}, {"member": "Mo(110)", "note": "15:14:15 cells of Mo:Ti:Mo, with their closest rows 0° apart and strains of up to 0.9%.", "r²SCAN": 4.8, "PBEsol": 5.14, "RPBE": 4.27}, {"member": "Rh(111)", "note": "16:13:16 cells of Rh:Ti:Rh, with their closest rows 14° apart and strains of up to 1.0%.", "r²SCAN": 5.46, "PBEsol": 5.71, "RPBE": 4.7}, {"member": "Ru(0001)", "note": "16:13:16 cells of Ru:Ti:Ru, with their closest rows 14° apart and strains of up to 1.5%.", "r²SCAN": 5.03, "PBEsol": 5.31, "RPBE": 4.35}, {"member": "W(110)", "note": "15:14:15 cells of W:Ti:W, with their closest rows 0° apart and strains of up to 1.3%.", "r²SCAN": 5.11, "PBEsol": 5.39, "RPBE": 4.54}], "agreement": {"margin": 0.05, "all methods": {"on_each_member's_sign": {"agree": 6, "disagree": 0}, "on_each_pair's_order": {"agree": 15, "disagree": 0}}, "PBEsol against r²SCAN": {"on_each_member's_sign": {"agree": 6, "disagree": 0}, "on_each_pair's_order": {"agree": 15, "disagree": 0}, "mean_difference": 0.268, "mean_absolute_difference_as_percent_of_the_mean_size": 5.5, "mean_absolute_difference_in_changes_between_members_as_percent_of_their_mean_size": 6.6}, "RPBE against r²SCAN": {"on_each_member's_sign": {"agree": 6, "disagree": 0}, "on_each_pair's_order": {"agree": 15, "disagree": 0}, "mean_difference": -0.66, "mean_absolute_difference_as_percent_of_the_mean_size": 13.5, "mean_absolute_difference_in_changes_between_members_as_percent_of_their_mean_size": 13.9}}}]}